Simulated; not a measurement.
{"material": "amorphous SiO₂/largely crystalline HfO₂ with an oxide layer of 75% Ba and 25% Gd", "family": "dipole layers between amorphous silica and largely crystalline hafnia", "design": {"dopant": "Gd", "codopant": "Ba", "share": 75}, "added_cations_1e14_per_cm2": {"Ba": 5.44, "Gd": 1.81}, "method": "Learned potentials made this structure. NEP89 quenched the two films, and PET-MAD relaxed them, and then, with every mass set to 25 u, melted the middle of the stack at 5000 K, held it at 3200 K for 4.5 ps, cooled it to 1400 K in 9 ps and then to 100 K, and relaxed it. r²SCAN in VASP at 420 eV (PAW, Γ point, dipole correction) then relaxed it for up to 12 steps, towards 0.12 eV/Å. Atoms tagged 0 stayed where the potentials put them, and those tagged 2 moved as one body. A threshold shift is the vacuum step of a blank, which is the same stack with a layer of HfO₂, less this stack's. The learned potential is poor for open 4f shells, so it melted Y in place of Gd, and only the DFT relaxation tells the two apart. There Gd is trivalent, with its 4f electrons held in the core, so their levels are left out of the gap. Our DFT code has no PAW file of Eu, Gd or Yb with 4f in the core, so VASP calculated these cells. The undoped ones are our DFT code's.", "check_against_measurements": "This method missed its check: for six elements, differences between mean shifts were 0.32 V off, where 0.25 was allowed and predicting no change gives 0.44. That supports a large change's direction, and not its size. The other quantities are unchecked. No measured shift was compared for Ba. Measured with Gd alone, in other stacks: about −0.35 V from a cap of unknown dose, though +0.11 V without the gate's silicon overlayer (Caraveo-Frescas et al., Applied Physics Letters, 2012).", "limits": "There is no silicon channel, gate metal or fixed charge, and the layer was put at the interface by hand. The potentials have no explicit long-range electrostatics. PET-MAD's energies favour large dipoles more than r²SCAN's do, so it probably exaggerates differences between layers. The slab's free faces can set its gap. The melt's height is fixed by an assumed volume for each oxide, which the added thickness mostly repeats.", "note": "This is one small glass. Its step scatters from glass to glass by 0.6 to 1.2 V, depending on the layer, so only the mean of many is a prediction. A state's shares are of its weight inside VASP's PAW spheres, and another division would give other shares.", "zero_of_the_shifts": "The blank only adds HfO₂ to HfO₂, which should shift nothing, yet its vacuum step lies 0.26 ± 0.05 V from that of the stack with no layer, for an unknown cause. So the zero of these shifts is unsure by about that much, and those from the blank were mostly more negative than the measured ones.", "threshold_shift_of_all_cells_V": {"mean": -1.005, "standard_error": 0.079, "cells": 126, "mean_from_the_stack_with_no_layer": -0.74}, "r2SCAN": {"vacuum_step_hafnia_less_silica_eV": -1.498, "slab_gap_eV": 3.715, "highest_filled_state_shares": {"Si": 0.0, "O": 0.95, "Hf": 0.02, "Ba": 0.0, "Gd": 0.02}, "lowest_empty_state_shares": {"Si": 0.0, "O": 0.15, "Hf": 0.85, "Ba": 0.0, "Gd": 0.0}, "threshold_shift_V": -0.419, "largest_force_left_eV_per_angstrom": 0.164, "dopants": {"Ba": {"effective_coordination_number": 5.35, "oxygen_bond_angstrom": 2.676, "share_of_its_oxygens_on_Si": 0.38, "share_of_its_oxygens_on_Hf": 0.75}, "Gd": {"effective_coordination_number": 4.25, "oxygen_bond_angstrom": 2.214, "share_of_its_oxygens_on_Si": 0.44, "share_of_its_oxygens_on_Hf": 0.67}}, "Si_O_Si_bridges": 43, "oxygens_on_one_Si": 10, "O_O_bonds": 0}, "structure_from_the_learned_potentials": {"cell_angstrom": [10.5, 10.5, 29.0], "elements": "Si Si O O Si O Si O O O O O Si O O O Si O O O O Si O O Si O O O O O Si O O O O O O Si O O Si O O O Si O O O O O O Si O Si O O O Si O Si Si O Si Si Si Si Si O Si O Si O O O O Hf O Hf O O Hf O O Hf Hf Hf O Hf Hf O Hf O O O O O O O O Hf Hf O O O Hf Hf O Hf O O O O O Hf O O Hf Hf O O O Hf O O O O O Hf O O O Hf Hf O O O O Hf Hf Hf O O O O Ba Gd Ba O O O O Ba Ba O O O O Ba Gd O Ba", "tags": "11101100101010010100111100111001100011101110011100100000011110100000011022212222111112112111122221212221221222112112221111211121112221221121212111111111111111111", "positions_angstrom": [[10.213, 3.518, 11.576], [8.338, 5.893, 12.297], [9.336, 7.733, 9.715], [8.092, 8.083, 7.482], [0.142, 2.552, 8.778], [5.663, 1.272, 15.429], [3.524, 4.917, 7.507], [3.116, 3.634, 6.563], [1.824, 9.817, 10.141], [4.098, 6.416, 5.016], [4.181, 3.118, 11.106], [0.769, 2.7, 5.586], [1.39, 9.729, 11.751], [2.774, 8.664, 5.986], [2.64, 6.227, 7.148], [7.685, 1.503, 9.411], [5.498, 5.743, 5.648], [0.122, 3.641, 9.991], [1.29, 6.825, 5.06], [4.812, 10.078, 5.58], [3.962, 8.294, 9.943], [4.358, 4.454, 10.194], [7.716, 5.511, 13.722], [4.061, 0.335, 10.609], [6.309, 0.128, 5.774], [5.06, 5.32, 7.154], [0.55, 0.456, 12.317], [4.209, 5.807, 11.062], [3.262, 4.504, 9.023], [6.863, 2.955, 7.217], [2.055, 2.389, 6.543], [5.227, 1.93, 9.073], [9.734, 5.035, 12.08], [10.346, 6.828, 7.401], [1.585, 2.335, 8.101], [8.13, 5.674, 8.495], [9.067, 2.24, 11.557], [4.083, 1.731, 15.572], [0.154, 2.463, 18.077], [6.619, 6.899, 5.592], [8.886, 1.054, 10.393], [10.174, 1.135, 9.414], [6.144, 7.009, 9.687], [3.594, 10.123, 8.015], [2.75, 7.057, 5.755], [7.439, 5.27, 11.116], [5.835, 4.412, 9.489], [8.684, 10.033, 11.017], [6.418, 1.572, 5.014], [9.166, 7.465, 5.16], [6.03, 1.465, 11.804], [3.431, 10.082, 6.408], [10.021, 4.987, 5.649], [7.791, 7.989, 5.874], [2.642, 0.963, 6.044], [6.151, 4.342, 5.04], [6.517, 0.387, 7.359], [4.938, 7.293, 10.792], [2.517, 9.172, 12.732], [3.345, 9.752, 9.6], [4.95, 1.694, 10.663], [9.66, 3.036, 7.57], [6.922, 5.599, 9.61], [9.029, 7.041, 8.321], [10.364, 6.546, 5.79], [6.956, 3.012, 5.584], [6.589, 1.735, 8.244], [8.534, 3.008, 5.187], [9.867, 3.431, 5.995], [5.45, 7.776, 12.19], [9.291, 8.499, 11.124], [7.341, 9.453, 5.321], [6.067, 7.423, 23.979], [8.46, 9.172, 21.972], [3.26, 0.422, 23.927], [9.934, 0.684, 17.788], [5.738, 2.173, 22.168], [9.876, 0.419, 22.457], [6.067, 0.423, 23.98], [3.21, 9.174, 21.97], [8.872, 8.734, 15.844], [10.045, 7.496, 20.351], [9.209, 6.891, 15.425], [9.073, 3.658, 18.43], [6.438, 5.589, 19.992], [7.211, 9.172, 23.557], [4.656, 0.361, 20.345], [6.6, 1.871, 19.81], [4.625, 7.423, 22.453], [4.529, 7.473, 20.402], [0.441, 5.686, 19.714], [8.15, 4.119, 16.737], [0.283, 8.466, 11.713], [5.738, 5.672, 22.167], [3.209, 2.174, 21.97], [0.818, 0.42, 23.983], [3.209, 5.676, 21.97], [5.151, 5.845, 18.498], [8.508, 3.924, 23.931], [5.597, 9.148, 19.776], [1.963, 5.67, 23.558], [6.067, 3.924, 23.981], [0.488, 9.171, 22.17], [6.935, 9.175, 15.555], [7.212, 5.672, 23.558], [1.962, 2.17, 23.558], [7.118, 7.566, 19.848], [7.212, 2.172, 23.558], [0.817, 3.921, 23.986], [3.258, 3.923, 23.926], [2.964, 8.596, 15.526], [9.931, 5.466, 18.127], [8.459, 2.174, 21.973], [1.934, 10.286, 15.626], [8.109, 1.631, 18.438], [3.259, 7.423, 23.929], [9.875, 7.42, 22.458], [4.626, 3.924, 22.453], [10.023, 0.016, 19.888], [7.326, 3.876, 19.618], [3.285, 1.04, 16.802], [3.504, 5.724, 19.741], [0.487, 5.671, 22.171], [5.602, 1.71, 18.208], [0.605, 4.799, 15.068], [7.189, 10.361, 20.016], [0.487, 2.171, 22.173], [8.726, 8.941, 19.816], [2.047, 6.923, 19.155], [1.108, 10.162, 17.48], [0.819, 7.42, 23.982], [1.964, 9.169, 23.557], [9.875, 3.92, 22.458], [8.75, 3.04, 14.211], [8.508, 7.423, 23.932], [8.508, 0.421, 23.93], [8.637, 0.542, 16.133], [6.703, 0.416, 16.9], [4.627, 0.424, 22.455], [9.121, 4.781, 15.177], [5.737, 9.174, 22.167], [3.932, 3.321, 15.318], [8.459, 5.675, 21.973], [4.826, 4.148, 20.393], [1.194, 7.219, 13.952], [9.718, 1.118, 13.904], [1.871, 9.238, 19.745], [3.21, 1.041, 14.356], [9.907, 4.066, 20.361], [0.717, 1.536, 15.335], [8.505, 7.513, 12.162], [2.849, 2.141, 19.089], [5.083, 7.39, 16.188], [10.493, 9.455, 14.877], [8.89, 9.081, 17.835], [5.598, 9.394, 17.846], [2.057, 4.422, 19.548], [6.268, 3.348, 13.494], [1.802, 3.145, 14.466], [0.892, 3.138, 12.561], [4.957, 9.895, 13.191]]}, "structure_after_r2SCAN": {"cell_angstrom": [10.5, 10.5, 29.0], "elements": "Si Si O O Si O Si O O O O O Si O O O Si O O O O Si O O Si O O O O O Si O O O O O O Si O O Si O O O Si O O O O O O Si O Si O O O Si O Si Si O Si Si Si Si Si O Si O Si O O O O Hf O Hf O O Hf O O Hf Hf Hf O Hf Hf O Hf O O O O O O O O Hf Hf O O O Hf Hf O Hf O O O O O Hf O O Hf Hf O O O Hf O O O O O Hf O O O Hf Hf O O O O Hf Hf Hf O O O O Ba Gd Ba O O O O Ba Ba O O O O Ba Gd O Ba", "tags": "11101100101010010100111100111001100011101110011100100000011110100000011022212222111112112111122221212221221222112112221111211121112221221121212111111111111111111", "positions_angstrom": [[10.331, 3.577, 11.528], [8.59, 6.045, 12.324], [9.406, 7.757, 9.696], [8.092, 8.083, 7.482], [0.156, 2.588, 8.769], [6.5, 1.425, 15.052], [3.524, 4.917, 7.507], [3.116, 3.634, 6.563], [1.89, 9.9, 10.075], [4.098, 6.416, 5.016], [4.136, 3.067, 11.126], [0.769, 2.7, 5.586], [1.488, 9.836, 11.68], [2.774, 8.664, 5.986], [2.64, 6.227, 7.148], [7.705, 1.521, 9.391], [5.498, 5.743, 5.648], [0.173, 3.724, 9.933], [1.29, 6.825, 5.06], [4.812, 10.078, 5.58], [3.971, 8.259, 9.976], [4.366, 4.408, 10.216], [8.132, 5.731, 13.829], [4.224, 0.279, 10.569], [6.309, 0.128, 5.774], [5.06, 5.32, 7.154], [0.527, 0.505, 12.153], [4.108, 5.754, 11.065], [3.316, 4.462, 9.014], [6.863, 2.955, 7.217], [2.055, 2.389, 6.543], [5.214, 1.995, 9.036], [9.941, 5.119, 12.058], [10.346, 6.828, 7.401], [1.585, 2.335, 8.101], [8.13, 5.674, 8.495], [9.094, 2.378, 11.506], [4.939, 1.966, 15.232], [1.331, 2.697, 17.836], [6.619, 6.899, 5.592], [8.909, 1.12, 10.398], [10.199, 1.189, 9.429], [6.148, 6.984, 9.816], [3.594, 10.123, 8.015], [2.75, 7.057, 5.755], [7.628, 5.368, 11.19], [5.909, 4.406, 9.664], [8.743, 10.077, 10.969], [6.418, 1.572, 5.014], [9.166, 7.465, 5.16], [6.183, 1.537, 11.651], [3.431, 10.082, 6.408], [10.021, 4.987, 5.649], [7.791, 7.989, 5.874], [2.642, 0.963, 6.044], [6.151, 4.342, 5.04], [6.517, 0.387, 7.359], [4.878, 7.223, 10.855], [2.724, 9.494, 12.63], [3.414, 9.739, 9.591], [4.991, 1.702, 10.626], [9.66, 3.036, 7.57], [6.993, 5.611, 9.702], [9.029, 7.041, 8.321], [10.364, 6.546, 5.79], [6.956, 3.012, 5.584], [6.589, 1.735, 8.244], [8.534, 3.008, 5.187], [9.867, 3.431, 5.995], [5.271, 7.59, 12.335], [9.443, 8.584, 11.083], [7.341, 9.453, 5.321], [7.3, 7.689, 23.813], [9.693, 9.438, 21.806], [4.493, 0.688, 23.76], [10.976, 0.945, 17.774], [6.971, 2.439, 22.002], [11.11, 0.685, 22.291], [7.3, 0.69, 23.813], [4.443, 9.44, 21.803], [9.828, 8.876, 15.8], [11.271, 7.748, 20.216], [10.099, 7.076, 15.203], [10.339, 3.958, 18.326], [7.611, 5.873, 19.81], [8.444, 9.438, 23.39], [5.908, 0.65, 20.184], [7.855, 2.15, 19.648], [5.858, 7.689, 22.286], [5.783, 7.694, 20.25], [1.692, 5.972, 19.576], [9.32, 4.414, 16.69], [0.444, 8.516, 11.677], [6.971, 5.938, 22.001], [4.442, 2.44, 21.804], [2.051, 0.686, 23.816], [4.442, 5.942, 21.804], [6.323, 6.101, 18.287], [9.741, 4.19, 23.765], [6.774, 9.411, 19.614], [3.196, 5.936, 23.391], [7.3, 4.19, 23.815], [1.721, 9.438, 22.003], [7.907, 9.329, 15.382], [8.445, 5.938, 23.391], [3.196, 2.437, 23.391], [8.302, 7.832, 19.682], [8.445, 2.438, 23.391], [2.05, 4.187, 23.819], [4.491, 4.189, 23.759], [3.939, 8.919, 15.277], [11.224, 5.762, 17.99], [9.692, 2.44, 21.807], [2.809, 10.538, 15.464], [9.531, 2.058, 18.707], [4.492, 7.689, 23.762], [11.108, 7.686, 22.291], [5.859, 4.19, 22.287], [11.206, 0.232, 19.785], [8.529, 4.212, 19.474], [4.322, 1.309, 16.559], [4.723, 5.979, 19.57], [1.72, 5.937, 22.004], [6.951, 1.931, 17.968], [1.352, 4.901, 14.635], [8.39, 10.576, 19.738], [1.72, 2.437, 22.006], [9.906, 9.145, 19.684], [3.283, 7.198, 18.997], [2.203, 10.507, 17.378], [2.052, 7.687, 23.816], [3.197, 9.436, 23.39], [11.108, 4.186, 22.292], [9.272, 3.255, 14.139], [9.741, 7.689, 23.766], [9.742, 0.687, 23.764], [9.452, 0.772, 16.274], [7.458, 0.549, 16.569], [5.86, 0.69, 22.288], [9.885, 4.987, 14.957], [6.97, 9.44, 22.0], [4.785, 3.537, 14.897], [9.692, 5.941, 21.806], [6.037, 4.446, 20.239], [2.114, 7.387, 13.895], [10.335, 1.381, 13.992], [3.043, 9.506, 19.565], [4.006, 1.226, 14.094], [11.174, 4.342, 20.215], [1.626, 1.777, 15.062], [8.607, 7.654, 12.124], [3.956, 2.392, 18.862], [6.075, 7.498, 15.958], [11.41, 9.669, 14.949], [10.147, 9.189, 17.73], [6.532, 9.58, 17.692], [3.288, 4.682, 19.368], [6.932, 3.429, 13.172], [2.605, 3.303, 13.901], [1.047, 3.074, 12.414], [5.49, 9.904, 12.998]]}, "run_times": ["melt and quench of 2 cells with the learned potential PET-MAD, 64 runs (161 atoms): 1,948 to 7,378 s each on 4 vCPUs (AMD EPYC, Intel Xeon).", "r²SCAN relaxation in VASP, 126 runs (161 atoms): 1,208 to 7,001 s each on 16 vCPUs (AMD EPYC, Intel Xeon).", "HSE06 single point in VASP, 4 runs (161 atoms): 1,937 to 2,268 s each on 16 vCPUs (AMD EPYC)."]}